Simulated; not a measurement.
{"formula": "Y2Ga3Al2", "space_group": "Cmcm", "property": "orbital make-up of the electronic states", "method": {"name": "r²SCAN, with Löwdin's projections of the states", "program": "our DFT code", "known_error": "In our tests on 61 crystals, our DFT code and VASP agreed within 0.05 eV on a centre and 1 point on a share nine times in ten, but another choice of orbitals often changes a share by 10 to 60% of itself, and typically moves a centre by 0.1 eV, or by 0.3 for an early metal's d and 0.7 for a metal's p."}, "notes": ["Our DFT code projects the states on free atoms' orbitals, made orthogonal by Löwdin's method, and our own script averages over energy, so counts and shares are approximate.", "A shell's centre is the mean energy of the middle 80% of its filled states, over all its element's atoms, and its marks are the means around their 10% and 90% points. Its count includes its share of the bonds, so a formally empty shell has one too.", "Energies are from the Fermi level, and states are counted down to −17 eV. A shell may have gaps between its marks, so its centre is a mean and needn't be a level. Weight in a distant band can pull a mark far out, and the centre too.", "Densities of states are of both spins, and are converged to about 5%, except beside narrow peaks and in dips. Those at the Fermi level are averaged over about 0.1 eV, so beside a steep edge they take in its tail.", "The rest of the states lies in shells that aren't named, such as most elements' outer s, or in no orbital, as between the atoms. Most metals' empty p shells aren't projected on, so their neighbours' counts and shares take in part of that weight.", "The d shell of Y is wide enough to take in part of the neighbours' states, so its weight in the filled states and at the Fermi level can be too high."], "values": {"filled_shells": {"Y 4d": {"electrons_per_atom": 2.1, "centre_eV": -2.21, "lower_mark_eV": -6.9, "upper_mark_eV": -0.3}, "Ga 4s": {"electrons_per_atom": 1.0, "centre_eV": -7.18, "lower_mark_eV": -9.5, "upper_mark_eV": -2.8}, "Ga 4p": {"electrons_per_atom": 2.4, "centre_eV": -3.12, "lower_mark_eV": -7.2, "upper_mark_eV": -1.0}, "Al 3p": {"electrons_per_atom": 2.0, "centre_eV": -3.97, "lower_mark_eV": -8.6, "upper_mark_eV": -0.9}}, "states_at_the_fermi_level_per_eV_per_atom": 0.54, "mean_states_per_eV_per_atom_in_ranges_from_the_fermi_level": {"−1.5 to 0 eV": 0.42, "−0.3 to 0 eV": 0.5, "0 to 0.3 eV": 0.57, "0 to 1.5 eV": 0.39}, "shares_at_the_fermi_level_percent": {"Y 4d": 47, "Al 3p": 21, "Ga 4p": 16, "Ga 4s": 6, "the rest": 10}, "states_at_the_fermi_level_per_eV_per_atom_of_its_element": {"Y 4d": 0.88, "Ga 4s": 0.076, "Ga 4p": 0.21, "Al 3p": 0.4}}, "structure": {"cell": {"a": 4.271, "b": 18.228, "c": 7.204}, "sites": [["Y", "4c", 0, 0.0528, 0.25], ["Y", "4c", 0, 0.8468, 0.25], ["Ga", "4c", 0, 0.2254, 0.25], ["Ga", "8f", 0, 0.441, 0.0748], ["Al", "8f", 0, 0.3128, 0.5587]], "relaxed_in": "r²SCAN", "starting_structure": "a calculated one from the Alexandria database"}, "ground_state": {"method": "r²SCAN", "program": "our DFT code", "energy_above_hull_meV_per_atom": 74, "magnetic_order": "none"}, "notes_on_the_results": {"notes": ["Within 1.5 eV of the Fermi level the density of states, per eV and atom and averaged over about 0.1 eV, is highest (0.60) at +0.10 eV. It stays above half of that from −0.62 to +0.88 eV. Within 1.5 eV of the Fermi level it is lowest (0.27) at +1.05 eV."]}, "run_times": {"this_property": ["Our DFT code, r²SCAN single point with density of states (14 atoms, 405 k-points, 2,304-point k-mesh for the density of states): 49 s on 16 vCPUs (AMD EPYC)."]}}